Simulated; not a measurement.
{"formula": "Na2Ru2O7", "space_group": "C2/m", "property": "altermagnetism and spin splitting", "method": {"name": "r²SCAN", "program": "dft", "known_error": "Its classing of a given order agreed with a second analysis for all 137 antiferromagnets in our tests, so it is as sure as the calculated order and structure."}, "notes": ["The remaining notes are on the crystal's structure and ground state.", "r²SCAN can choose the wrong magnetic order, or give one to a crystal that really has none."], "caution": "The crystal's structure or ground state is in some doubt; see the notes after the results.", "values": {"is_altermagnet": false, "largest_spin_moment_within_a_sphere_μB": 0.65}, "structure": {"cell": {"a": 6.292, "b": 9.823, "c": 5.502, "beta": 101.4}, "sites": [["Na", "4g", 0, 0.3185, 0], ["Ru", "4i", 0.2557, 0, 0.3817], ["O", "2c", 0, 0, 0.5], ["O", "4i", 0.4312, 0, 0.6924], ["O", "8j", 0.2134, 0.1496, 0.2109]], "relaxed_in": "r²SCAN", "starting_structure": "a calculated one from the Alexandria database"}, "ground_state": {"method": "r²SCAN", "program": "dft", "energy_above_hull_meV_per_atom": 21, "magnetic_order": "antiferromagnetic"}, "notes_on_the_results": {"notes": ["In the calculated order, spins are opposed in all of the Ru–Ru pairs at 3.09 Å and in all at 3.70 Å. The real crystal's pattern can be another.", "It isn't an altermagnet, since a translation takes one spin's atoms to the other's, which makes the two spins' bands the same at every k-point. None of the orders that were searched is one.", "The remaining notes are on the crystal's structure and ground state.", "Without a U, the gap in r²SCAN of a compound with moments on an open d shell can be several times too narrow.", "The ground state leaves out spin–orbit coupling, which is strong on Ru, and can change or remove the moments, and with them the order and any gap."]}}